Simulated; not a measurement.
{"formula": "V2Ni9Pt", "space_group": "P4/mmm", "property": "orbital make-up of the electronic states", "method": {"name": "r²SCAN, with Löwdin's projections of the states", "program": "our DFT code", "known_error": "In our tests on 61 crystals, our DFT code and VASP agreed within 0.05 eV on a centre and 1 point on a share nine times in ten, but another choice of orbitals often changes a share by 10 to 60% of itself, and typically moves a centre by 0.1 eV, or by 0.3 for an early metal's d and 0.7 for a metal's p."}, "notes": ["Our DFT code projects the states on free atoms' orbitals, made orthogonal by Löwdin's method, and our own script averages over energy, so counts and shares are approximate.", "A shell's centre is the mean energy of the middle 80% of its filled states, over all its element's atoms, and its marks are the means around their 10% and 90% points. Its count includes its share of the bonds, so a formally empty shell has one too.", "Energies are from the Fermi level, and states are counted down to −12 eV, or −17 for V 3d. A shell may have gaps between its marks, so its centre is a mean and needn't be a level. Weight in a distant band can pull a mark far out, and the centre too.", "Densities of states are of both spins, and are converged to about 5%, except beside narrow peaks and in dips. Those at the Fermi level are averaged over about 0.1 eV, so beside a steep edge they take in its tail.", "The rest of the states lies in shells that aren't named, such as most elements' outer s, or in no orbital, as between the atoms. Most metals' empty p shells aren't projected on, so their neighbours' counts and shares take in part of that weight.", "These states are calculated without spin–orbit coupling, which would split Pt 5d."], "structure": {"cell": {"a": 3.556, "c": 10.594}, "sites": [["V", "2g", 0, 0, 0.3308], ["Ni", "1c", 0.5, 0.5, 0], ["Ni", "2e", 0, 0.5, 0.5], ["Ni", "2h", 0.5, 0.5, 0.339], ["Ni", "4i", 0, 0.5, 0.1786], ["Pt", "1a", 0, 0, 0]], "relaxed_in": "r²SCAN", "starting_structure": "a calculated one from the Alexandria database"}, "values": {"filled_shells": {"V 3d": {"electrons_per_atom": 3.9, "centre_eV": -2.9, "lower_mark_eV": -4.9, "upper_mark_eV": -0.8}, "Ni 3d": {"electrons_per_atom": 8.8, "centre_eV": -2.26, "lower_mark_eV": -4.2, "upper_mark_eV": -0.7}, "Pt 5d": {"electrons_per_atom": 9.1, "centre_eV": -3.63, "lower_mark_eV": -5.6, "upper_mark_eV": -0.6}}, "states_at_the_fermi_level_per_eV_per_atom": 0.49, "mean_states_per_eV_per_atom_in_ranges_from_the_fermi_level": {"−1.5 to 0 eV": 1.55, "−0.3 to 0 eV": 0.64, "0 to 0.3 eV": 0.48, "0 to 1.5 eV": 1.09}, "shares_at_the_fermi_level_percent": {"Ni 3d": 55, "V 3d": 20, "Pt 5d": 11, "the rest": 13}, "states_at_the_fermi_level_per_eV_per_atom_of_its_element": {"V 3d": 0.6, "Ni 3d": 0.36, "Pt 5d": 0.63}}, "ground_state": {"method": "r²SCAN", "program": "our DFT code", "energy_above_hull_meV_per_atom": 49, "magnetic_order": "none"}, "notes_on_the_results": {"notes": ["Within 1.5 eV of the Fermi level the density of states, per eV and atom and averaged over about 0.1 eV, is highest (2.42) at the lower end of that range. Within 1.5 eV of the Fermi level it is lowest (0.43) at +0.15 eV."]}, "run_times": {"this_property": ["Our DFT code, r²SCAN single point with density of states (12 atoms, 400 k-points, 2,268-point k-mesh for the density of states): 42 s on 16 vCPUs (Intel Xeon)."]}}